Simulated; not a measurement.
{"formula": "Ba4PdIn", "space_group": "P2_1/m", "property": "relaxed structure and formation energy", "method": {"name": "r²SCAN", "program": "dft", "known_error": "On alloys and other crystals with few anions or none in our tests, it missed measured formation enthalpies by 0.05 eV per atom and volumes by 1.5% on average. Its competing phases and elements may have used any of our builds. Put on one zero, their energies agreed within 0.13 meV per atom in nine of ten, but about one magnetic run in fifty ended in another state."}, "notes": ["A learned potential took the relaxation's first steps, and DFT finished it. No distortion of lower symmetry was looked for, except any that an order of spins or orbitals brings, so the crystal may be unstable against one.", "The hull is built from a list of measured and predicted phases of these elements, in the same method. Most of those were relaxed by a learned potential and then loosely by DFT, which in a few left the potential's cell as it was.", "In our tests the cohesive energies of 22 transition metals missed by 0.4 eV per atom on average, and a compound carries its elements' errors in proportion.", "The states at the Fermi level are averaged over about 0.1 eV.", "A label such as Ba1 counts that element's sites, in the structure's order.", "The formation energy is relative to bcc Ba, fcc Pd (ferromagnetic in r²SCAN, unlike the real metal; the moments lower that metal by about 10 meV per Pd atom) and tetragonal In.", "Our list of phases has no other structure of this formula, so none was compared."], "structure": {"cell": {"a": 6.251, "b": 8.633, "c": 9.377, "beta": 101}, "sites": [["Ba", "2e", 0.1209, 0.25, 0.0572], ["Ba", "2e", 0.7772, 0.25, 0.6254], ["Ba", "4f", 0.3439, 0.5191, 0.7521], ["Pd", "2e", 0.6093, 0.25, 0.9552], ["In", "2e", 0.2264, 0.25, 0.428]], "relaxed_in": "r²SCAN", "before_relaxation": {"source": "a calculated one from the Alexandria database", "space_group": "P2_1/m", "cell": {"a": 6.395, "b": 8.553, "c": 9.483, "beta": 100.74}, "sites": [["Ba", "2e", 0.1213, 0.25, 0.0611], ["Ba", "2e", 0.7849, 0.25, 0.6243], ["Ba", "4f", 0.3466, 0.5157, 0.7544], ["Pd", "2e", 0.6132, 0.25, 0.9566], ["In", "2e", 0.2331, 0.25, 0.4304]]}}, "values": {"formation_energy_eV_per_atom": -0.386, "energy_above_hull_meV_per_atom": 64, "cohesive_energy_eV_per_atom": 2.83, "band_gap_eV": 0.0, "states_at_fermi_level_per_eV_per_atom": 0.93, "unenhanced_sommerfeld_coefficient_mJ_per_K2_per_mol_of_atoms": 2.19, "density_g_per_cm3": 5.15, "volume_Å3_per_atom": 41.39, "magnetic_order": "none", "dimensions_of_bonding": 3, "is_polar": false, "nearest_neighbours_Å": {"Ba–Pd": 3.16, "Ba–In": 3.41}, "neighbours": {"Ba1": "2 Pd at 3.16 and 3.37 Å, 1 In at 3.41 Å and 7 Ba at 4.01 to 4.21 Å", "Ba2": "1 Pd at 3.45 Å, 4 In (1 at 3.58, 1 at 3.65 and 2 at 4.34 Å) and 7 Ba (2 at 3.92, 2 at 4.01 and 3 at 4.21 Å)", "Ba3": "2 Pd at 3.25 and 3.36 Å (89° apart), 3 In (1 at 3.78, 1 at 3.97 and 1 at 4.15 Å) and 7 Ba at 3.92 to 4.21 Å", "Pd": "7 Ba at 3.16 to 3.45 Å", "In": "11 Ba at 3.41 to 4.34 Å"}, "lowest_mixture_of_other_formulas": [{"formula": "Ba5Pd2In", "space_group": "I4/mcm", "share_of_atoms": 0.471, "formation_energy_eV_per_atom": -0.494, "structure_is_from": "Alexandria"}, {"formula": "Ba28In11", "space_group": "Imm2", "share_of_atoms": 0.382, "formation_energy_eV_per_atom": -0.395, "structure_is_by_analogy": true}, {"formula": "Ba2Pd", "space_group": "R3m", "share_of_atoms": 0.147, "formation_energy_eV_per_atom": -0.452, "structure_is_from": "OQMD"}], "energy_above_that_mixture_meV_per_atom": 64}, "notes_on_the_results": {"notes": ["No moments survive from a start with parallel spins."]}, "run_times": {"relaxation_and_ground_state": ["The learned potential PET-MAD, first guess at the structure, which DFT may not use (12 atoms): 12 s on 4 vCPUs (AMD EPYC).", "r²SCAN single point, 2 runs (12 atoms): 21 s (72 k-points, light settings) and 1.9 min (24 k-points, spin-polarised) on 4 vCPUs (Intel Xeon).", "r²SCAN single point (12 atoms, 72 k-points, spin-polarised, light settings): 13 s on 16 vCPUs (AMD EPYC).", "r²SCAN relaxation, 2 runs (12 atoms): 12 s (180 k-points, 2 steps) and 19 s (90 k-points, 7 steps) on 16 vCPUs (AMD EPYC).", "r²SCAN single point with band energies (12 atoms, 108 k-points, bands at 171 k-points): 52 s on 16 vCPUs (Intel Xeon).", "Together these used 35 vCPU-minutes."]}}